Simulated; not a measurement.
{"formula": "Rb2Ac2HfS6", "space_group": "C2/m", "property": "spin–orbit splittings at the band edges", "method": {"name": "r²SCAN with spin–orbit coupling", "program": "dft", "known_error": "In our tests on 11 semiconductors with no atom heavier than tellurium, r²SCAN's split-off energies were typically 5% under the measured ones (in Carrier and Wei, arXiv:cond-mat/0403409), while its gaps are usually too narrow, and its spin splittings have had only one test against measurement (Sakano et al., arXiv:1205.3005)."}, "notes": ["The bands, and so the gap, were made self-consistent with spin–orbit coupling, with no atom moved.", "The crystal has an inversion, which with time reversal keeps every level twofold, so no band's spins are split.", "Coordinates of k are in the reciprocal axes of the conventional cell.", "The remaining notes are on the crystal's structure and ground state.", "The gap in r²SCAN+rVV10 is typically 20 to 30% too narrow, by our tests."], "structure": {"cell": {"a": 7.345, "b": 12.432, "c": 8.07, "beta": 107.66}, "sites": [["Rb", "4g", 0, 0.1717, 0], ["Ac", "4h", 0, 0.3349, 0.5], ["Hf", "2c", 0, 0, 0.5], ["S", "4i", 0.2226, 0, 0.3077], ["S", "8j", 0.212, 0.1483, 0.6921]], "relaxed_in": "r²SCAN+rVV10", "starting_structure": "a calculated one from the Alexandria database"}, "values": {"r²SCAN_gap_without_the_coupling_eV": 2.83, "r²SCAN_gap_with_the_coupling_eV": 2.8, "valence_top_at": "near k = (0, 0.08, 0)", "conduction_bottom_at": "zone-boundary point k = (0, 1, 0)", "valence_spin_splitting_meV": 0, "valence_spin_splitting_coefficient_α_eV_Å": 0, "conduction_spin_splitting_meV": 0, "conduction_spin_splitting_coefficient_α_eV_Å": 0}, "ground_state": {"method": "r²SCAN+rVV10", "program": "dft", "energy_above_hull_meV_per_atom": 73, "magnetic_order": "none"}, "notes_on_the_results": {"notes": ["Without the coupling, neither edge is a threefold level that lies clear of the other bands, so no split-off energy is given."]}, "run_times": {"this_property": ["r²SCAN single point, 2 runs (11 atoms): 17 s (24 k-points) and 58 s (5×5×5 k-mesh) on 4 vCPUs (Intel Xeon).", "r²SCAN single point with band energies (11 atoms, 24 k-points, bands at 77 k-points): 19 s on 16 vCPUs (Intel Xeon).", "r²SCAN single point with band energies (11 atoms, 24 k-points, bands at 10 k-points): 22 s on 4 vCPUs (Intel Xeon).", "r²SCAN+SOC single point with band energies (11 atoms, 24 k-points, with a search for the band edges over many further k-points): 10 min on 16 vCPUs (Intel Xeon).", "Together these used 2.9 vCPU-hours."]}}